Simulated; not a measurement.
{"formula": "CaIrAlSi2", "space_group": "I-4m2", "property": "relaxed structure and formation energy", "method": {"name": "r²SCAN", "program": "dft", "known_error": "On alloys and other crystals with few anions or none in our tests, it missed measured formation enthalpies by 0.05 eV per atom and volumes by 1.5% on average. Its competing phases and elements may have used any of our builds. Put on one zero, their energies agreed within 0.13 meV per atom in nine of ten, but about one magnetic run in fifty ended in another state."}, "notes": ["A learned potential took the relaxation's first steps, and DFT finished it. No distortion of lower symmetry was looked for, except any that an order of spins or orbitals brings, so the crystal may be unstable against one.", "The values with spin–orbit coupling rest on a further run, with no atom moved. All the others leave it out.", "The hull is built from a list of measured and predicted phases of these elements, in the same method. Most of those were relaxed by a learned potential and then loosely by DFT, which in a few left the potential's cell as it was.", "In our tests the cohesive energies of 22 transition metals missed by 0.4 eV per atom on average, and a compound carries its elements' errors in proportion.", "The states at the Fermi level are averaged over about 0.1 eV.", "The formation energy is relative to fcc Ca, fcc Ir, fcc Al and diamond Si.", "Our list of phases has no other structure of this formula, so none was compared."], "values": {"formation_energy_eV_per_atom": -0.701, "energy_above_hull_meV_per_atom": 30, "cohesive_energy_eV_per_atom": 5.13, "band_gap_eV": 0.0, "states_at_fermi_level_per_eV_per_atom": 0.25, "unenhanced_sommerfeld_coefficient_mJ_per_K2_per_mol_of_atoms": 0.58, "density_g_per_cm3": 6.22, "volume_Å3_per_atom": 16.84, "magnetic_order": "none", "formation_energy_with_spin_orbit_eV_per_atom": -0.692, "band_gap_with_spin_orbit_eV": 0.0, "states_at_fermi_level_with_spin_orbit_per_eV_per_atom": 0.26, "dimensions_of_bonding": 3, "is_polar": false, "nearest_neighbours_Å": {"Si–Si": 2.4, "Al–Si": 2.47, "Ir–Si": 2.47, "Ca–Si": 3.06}, "neighbours": {"Ca": "8 Si at 3.06 Å, 4 Ir at 3.32 Å and 4 Al at 3.32 Å", "Ir": "4 Si at 2.47 Å, 4 Al at 2.81 Å and 4 Ca at 3.32 Å", "Al": "4 Si at 2.47 Å, 4 Ir at 2.81 Å and 4 Ca at 3.32 Å", "Si": "1 Si at 2.40 Å, 2 Ir at 2.47 Å, 2 Al at 2.47 Å and 4 Ca at 3.06 Å"}, "shortest_distances_of_other_pairs_Å": {"Ca–Ca": 3.98, "Ir–Ir": 3.98, "Al–Al": 3.98}, "lowest_mixture_of_other_formulas": [{"formula": "Ca2Ir3Si5", "space_group": "C2/c", "share_of_atoms": 0.5, "formation_energy_eV_per_atom": -0.862, "structure_is_from": "Alexandria"}, {"formula": "CaIrAl4Si2", "space_group": "P4/mmm", "share_of_atoms": 0.4, "formation_energy_eV_per_atom": -0.598, "structure_is_from": "our own calculations"}, {"formula": "CaSi", "space_group": "Cmcm", "share_of_atoms": 0.1, "formation_energy_eV_per_atom": -0.609, "structure_is_from": "the Materials Project"}], "energy_above_that_mixture_meV_per_atom": 30}, "structure": {"cell": {"a": 3.977, "c": 10.646}, "sites": [["Ca", "2a", 0, 0, 0], ["Ir", "2c", 0, 0.5, 0.25], ["Al", "2d", 0, 0.5, 0.75], ["Si", "4e", 0, 0, 0.3871]], "relaxed_in": "r²SCAN", "before_relaxation": {"source": "a calculated one from the Alexandria database", "space_group": "I-4m2", "cell": {"a": 3.995, "c": 10.711}, "sites": [["Ca", "2a", 0, 0, 0], ["Ir", "2c", 0, 0.5, 0.25], ["Al", "2d", 0, 0.5, 0.75], ["Si", "4e", 0, 0, 0.388]]}}, "notes_on_the_results": {"notes": ["No lower state came from starting with parallel or opposed spins.", "Its electrons could fill whole bands, but these overlap the next by at least 1.94 eV."]}, "run_times": {"relaxation_and_ground_state": ["The learned potential PET-MAD, first guess at the structure, which DFT may not use (5 atoms): 14 s on 4 vCPUs (AMD EPYC).", "r²SCAN single point, 9 runs: from 4 s (5 atoms, 400 k-points, light settings) to 15 s (10 atoms, 200 k-points, spin-polarised, light settings) on 4 vCPUs (AMD EPYC), summing to 72 s.", "r²SCAN single point (10 atoms, 288 k-points, spin-polarised, light settings): 11 s on 16 vCPUs (AMD EPYC).", "r²SCAN relaxation (5 atoms, 512 k-points, 5 steps): 9 s on 4 vCPUs (AMD EPYC).", "r²SCAN single point with band energies (5 atoms, 512 k-points, bands at 284 k-points): 18 s on 4 vCPUs (AMD EPYC).", "r²SCAN single point with density of states (5 atoms, 243 k-points, 1,944-point k-mesh for the density of states): 9 s on 4 vCPUs (AMD EPYC).", "r²SCAN+SOC single point with density of states (5 atoms, 243 k-points, 1,944-point k-mesh for the density of states): 14 s on 16 vCPUs (AMD EPYC).", "Together these used 15 vCPU-minutes."]}}